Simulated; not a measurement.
{"formula": "HfNiGe", "space_group": "F-43m", "property": "dielectric response", "method": {"name": "r²SCAN perturbation theory, at 0 K", "program": "dft"}, "notes": ["In our tests on crystals that have gaps under 1.5 eV and no Pb or Bi, the electronic permittivity was up to 40% off.", "The indices and the reflectance, at normal incidence, hold well below the gap and above the vibrations, and the polarisability is by Clausius and Mossotti's relation.", "The listed frequencies are harmonic, at Γ and transverse, with each degenerate set given once. Stability away from Γ wasn't calculated.", "The static permittivity is for a cell that keeps its shape, so it leaves out any part from a piezoelectric strain.", "The values leave out spin–orbit coupling.", "The remaining notes are on the crystal's structure and ground state.", "In an intermetallic compound, boride, carbide or silicide of a transition metal, the gap in r²SCAN can be too wide as well as too narrow."], "caution": "Some of these results are doubtful; see the notes after them.", "values": {"static_permittivity": 22.1, "electronic_permittivity": 17.7, "ionic_permittivity": 4.43, "refractive_index": 4.2, "principal_refractive_indices": [4.202, 4.202, 4.202], "birefringence": 0.0, "reflectance_below_the_gap": 0.379, "electronic_polarisability_Å3_per_formula_unit": 9.96, "static_permittivity_tensor": [[22.1, 0, 0], [0, 22.1, 0], [0, 0, 22.1]], "electronic_permittivity_tensor": [[17.7, 0, 0], [0, 17.7, 0], [0, 0, 17.7]], "born_charges_e": [{"site": "Hf", "mean": 2.8}, {"site": "Ni", "mean": -3.53}, {"site": "Ge", "mean": 0.73}], "infrared_active_frequencies_cm-1": [198, 246], "permittivity_that_each_adds": [0.3, 4.13], "other_optical_frequencies_cm-1": [], "highest_polar_longitudinal_frequency_cm-1": 274}, "structure": {"cell": {"a": 5.818}, "sites": [["Hf", "4a", 0, 0, 0], ["Ni", "4c", 0.25, 0.25, 0.25], ["Ge", "4b", 0.5, 0.5, 0.5]], "relaxed_in": "r²SCAN", "starting_structure": "a calculated one from the Open Quantum Materials Database"}, "ground_state": {"method": "r²SCAN", "program": "dft", "energy_above_hull_meV_per_atom": 0, "magnetic_order": "none"}, "notes_on_the_results": {"notes": ["The k-mesh may be coarse for the vibrations. It wasn't refined further, since a small error in their forces would change the static permittivity by under 4%.", "Of the 4.43 that the ions add to the mean permittivity, 4.13 comes from the vibration at 246 cm⁻¹ (kinetic energy 80% Ni and 12% Ge). The lowest vibration that adds 0.1 or more is at 198 cm⁻¹ (65% Ge and 34% Hf), and adds 0.30. The polar vibrations' mean frequency, weighted by what each adds and taken over inverse squares, is 242 cm⁻¹.", "The lowest optical vibration's kinetic energy is 65% Ge and 34% Hf, and the highest one's 80% Ni and 12% Ge."], "on_the_method": {"known_error": "In our tests against measurements, in r²SCAN, electronic permittivities over 5, in transition metals' compounds, were typically 16% too high (12 crystals), and static ones from 20 to 40 were 16% off (20, mostly measured at room temperature)."}}, "run_times": {"this_property": ["r²SCAN DFPT Γ-point phonons, permittivity and Born charges with their ground state (3 atoms, 7×7×7 k-mesh, further k-points of its own for the field's response): 24 s on 4 vCPUs (Intel Xeon)."]}}